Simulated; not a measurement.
{"formula": "Rb4Ce3NpTe8", "space_group": "R-3m", "property": "electric field gradients and quadrupole couplings", "method": {"name": "r²SCAN+rVV10", "program": "dft", "known_error": "In our tests on 74 crystals, none a known magnet or with a U, 83 quadrupole couplings lay typically 10% from the measured ones, but small ones can be far off, and in four salts with nearly degenerate d orbitals Fe's Mössbauer splittings were mostly 1.6 to 3 times too large."}, "notes": ["The gradients are for atoms at rest. Vzz is the tensor's principal value of largest size. A coupling is the size of eQVzz/h, for the isotope's tabulated quadrupole moment Q (Stone, IAEA, INDC(NDS)-0833, 2021). A site's number counts its element's sites in the structure's order.", "Spin–orbit coupling is left out, which can move the gradients at and beside Ce, Np and Te. In our tests it moved some heavy elements' by next to nothing, and Bi's in Bi₂Se₃ by over half.", "The gradients are those of the magnetic state, whose order, uneven filling of the orbitals or slight distortion can give a site a gradient or an asymmetry that the structure's symmetry forbids. Where it makes a site's atoms differ, the largest is given. An NQR line leaves out the hyperfine field of that order, which would split it.", "The remaining notes are on the crystal's structure and ground state.", "r²SCAN leaves the 4f electron of trivalent Ce at the Fermi level, which can make an insulator a metal. A partly filled 4f shell has several states in r²SCAN, and a calculation can end in one that is up to 0.1 eV per atom above the lowest.", "A partly filled 5f shell has several states in r²SCAN, and a calculation can end in one that is up to 0.1 eV per atom above the lowest, with another gap and another ranking of the magnetic orders.", "The ground state's moments on neptunium are the spins alone, without the orbital moments that spin–orbit coupling brings. The real moments on neptunium, and their order, may be quite different, or they may vanish.", "r²SCAN+rVV10 can choose the wrong magnetic order, or give one to a crystal that really has none."], "caution": "The crystal's structure or ground state is in some doubt; see the notes after the results.", "values": {"sites": {"Rb1": {"Vzz_1e21_V_per_m2": -2.74, "asymmetry": 0.0, "Vzz_axis": "along c", "isotope": "87Rb", "quadrupole_coupling_size_MHz": 8.84, "highest_NQR_line_MHz": 4.42}, "Rb2": {"Vzz_1e21_V_per_m2": -2.77, "asymmetry": 0.05, "Vzz_axis": "along c", "isotope": "87Rb", "quadrupole_coupling_size_MHz": 8.93, "highest_NQR_line_MHz": 4.47}, "Ce": {"Vzz_1e21_V_per_m2": null}, "Np": {"Vzz_1e21_V_per_m2": null}, "Te1": {"Vzz_1e21_V_per_m2": 0.53, "asymmetry": 0.0}, "Te2": {"Vzz_1e21_V_per_m2": 1.18, "asymmetry": 0.61}}}, "structure": {"cell": {"a": 9.32, "c": 25.205}, "sites": [["Rb", "3a", 0, 0, 0], ["Rb", "9e", 0.5, 0, 0], ["Ce", "9d", 0.5, 0, 0.5], ["Np", "3b", 0, 0, 0.5], ["Te", "6c", 0, 0, 0.2362], ["Te", "18h", 0.1654, 0.8346, 0.569]], "relaxed_in": "r²SCAN+rVV10", "starting_structure": "a calculated one from the Alexandria database"}, "ground_state": {"method": "r²SCAN+rVV10", "program": "dft", "energy_above_hull_meV_per_atom": 0, "magnetic_order": "ferromagnetic", "kind_of_order_is_decided_in_this_method": false}, "notes_on_the_results": {"notes": ["In 10²¹ V/m², Vzz comes out as +1.48 (asymmetry 0.23) at Ce and +6.76 (asymmetry 0.00) at Np. That isn't given as a value, since the f shell may be partly filled, and this calculation can't be relied on for which of its orbitals are filled.", "The remaining notes are on the crystal's structure and ground state.", "The magnetic order is undecided, since the runs disagree on how the lowest states rank.", "The magnetic order is in doubt, since the runs that ranked the orders may have filled the orbitals differently.", "Beside the open 4f shell of trivalent Ce, the gap in r²SCAN+rVV10 usually opens at the 4f levels, and one of this size was typically a third of HSE06's in our tests."]}, "run_times": {"this_property": ["r²SCAN+rVV10 single point with electric field gradients, 2 runs (16 atoms, 7×7×7 k-mesh, spin-polarised): 3.0 min each on 16 vCPUs (AMD EPYC)."]}}